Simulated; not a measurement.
{"formula": "C12H16O3", "space_group": "P2_1", "property": "Bader charges", "method": {"name": "r²SCAN+rVV10, with Bader's analysis of the density", "program": "our DFT code", "known_error": "In our tests on over 100 crystals, our DFT code's and VASP's mean charges of an element differed by 0.01 e in the median, and by about 0.3 e at most, in perchlorates, where our DFT code's match a calculation with all the electrons."}, "notes": ["Sites are numbered by element in the order of the structure's list, and are given only where an element's atoms differ by 0.05 e or more.", "A Bader charge is not an oxidation state: in a salt it's usually smaller, and in an alloy it also counts how the atoms share the space.", "Our own script averages the atoms' charges, and gives any maximum of the density on a bond between two like atoms of a non-metal or metalloid to those atoms.", "The remaining notes are on the crystal's structure and ground state.", "In a crystal of molecules, the gap in r²SCAN+rVV10 was typically 35 to 45% narrower than by G₀W₀ in our tests."], "values": {"mean_charges_e": {"C": 0.14, "H": 0.12, "O": -1.2}, "charges_of_unlike_sites_e": {"C1": -0.05, "C2": -0.06, "C3": -0.05, "C4": 0.5, "C5": -0.03, "C6": -0.04, "C7": -0.06, "C8": 0.01, "C9": 1.01, "C10": 0.55, "C11": -0.06, "C12": -0.03, "H1": 0.63, "H2": 0.05, "H3": 0.05, "H4": 0.06, "H5": 0.05, "H6": 0.03, "H7": 0.03, "H8": 0.04, "H9": 0.04, "H10": 0.05, "H11": 0.1, "H12": 0.06, "H13": 0.01, "H14": 0.05, "H15": 0.01, "H16": 0.62}, "mean_basin_volumes_Å3": {"C": 9.3, "H": 5.8, "O": 15.8}}, "structure": {"cell": {"a": 9.943, "b": 4.896, "c": 10.713, "beta": 102.62}, "sites": [["C", "2a", 0.0487, 0, 0.1971], ["C", "2a", 0.1086, 0.8553, 0.1117], ["C", "2a", 0.1178, 0.2208, 0.2637], ["C", "2a", 0.2057, 0.7299, 0.5133], ["C", "2a", 0.2387, 0.9264, 0.093], ["C", "2a", 0.2482, 0.2902, 0.2467], ["C", "2a", 0.2516, 0.9219, 0.8639], ["C", "2a", 0.2666, 0.9111, 0.6267], ["C", "2a", 0.277, 0.7596, 0.7521], ["C", "2a", 0.2966, 0.7783, 0.9926], ["C", "2a", 0.309, 0.1428, 0.1628], ["C", "2a", 0.4129, 0.9991, 0.6201], ["H", "2a", 0.0135, 0.8462, 0.4948], ["H", "2a", 0.0517, 0.4403, 0.7879], ["H", "2a", 0.0541, 0.6846, 0.0588], ["H", "2a", 0.0709, 0.3377, 0.3288], ["H", "2a", 0.1403, 0.9629, 0.8438], ["H", "2a", 0.2032, 0.0941, 0.6266], ["H", "2a", 0.2194, 0.8271, 0.4248], ["H", "2a", 0.2596, 0.5339, 0.5238], ["H", "2a", 0.2566, 0.5694, 0.984], ["H", "2a", 0.3019, 0.4631, 0.2977], ["H", "2a", 0.3001, 0.123, 0.8649], ["H", "2a", 0.4113, 0.1977, 0.151], ["H", "2a", 0.4098, 0.1197, 0.5337], ["H", "2a", 0.4606, 0.1228, 0.7028], ["H", "2a", 0.4762, 0.8182, 0.6166], ["H", "2a", 0.4854, 0.9286, 0.0163], ["O", "2a", 0.0636, 0.672, 0.5057], ["O", "2a", 0.307, 0.5184, 0.761], ["O", "2a", 0.4431, 0.7512, 0.0263]], "relaxed_in": "r²SCAN+rVV10", "starting_structure": "a measured one from the Crystallography Open Database"}, "ground_state": {"method": "r²SCAN+rVV10", "program": "our DFT code", "energy_above_hull_meV_per_atom": 151, "magnetic_order": "none"}, "notes_on_the_results": {"notes": ["The remaining notes are on the crystal's structure and ground state.", "Its volume ends 6% smaller than in the measured structure from which it began. The calculation leaves out thermal and zero-point expansion."]}, "run_times": {"this_property": ["Our DFT code, r²SCAN+rVV10 single point with Bader charges (62 atoms, 80 k-points): 15 s on 16 vCPUs (AMD EPYC)."]}}